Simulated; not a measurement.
{"formula": "HgZn3Se4", "space_group": "Pmn2_1", "property": "surface energy and band edges", "of": {"face": "(0 1 0)", "termination": "Zn2Se2, with Se at 1.05 Å beneath it as cut"}, "method": {"name": "r²SCAN+rVV10 on a slab, with HSE06 for the band edges that are marked so", "program": "dft", "known_error": "In our tests on ten faces, ionisation energies were on average 0.4 eV off in HSE06 and 0.8 in r²SCAN, and up to 1.1 and 1.7 too low (MgO), and seven faces' affinities 0.3 and 0.4 eV off on average, and up to 0.9 and 1.2; the surface energy is untested."}, "notes": ["The cut breaks 7.4 Zn–Se (2.44 Å) bonds per nm², for the two new faces together.", "The slab is bare and stoichiometric. A learned potential (PET-OMat) chose its cut and starting positions, from which r²SCAN+rVV10 relaxed it, with its middle held. A reconstruction may have been missed.", "The values leave out spin–orbit coupling.", "The remaining notes are on the crystal's structure and ground state.", "Without spin–orbit coupling, a narrow gap in r²SCAN+rVV10 of a compound of Sb, Te, Hg or Tl can be too wide as well as too narrow."], "structure": {"cell": {"a": 8.127, "b": 7.031, "c": 6.69}, "sites": [["Hg", "2a", 0, 0.1651, 0], ["Zn", "2a", 0, 0.8261, 0.4948], ["Zn", "4b", 0.2495, 0.3357, 0.4927], ["Se", "2a", 0, 0.161, 0.3953], ["Se", "2a", 0, 0.8109, 0.86], ["Se", "4b", 0.2364, 0.6579, 0.3583]], "relaxed_in": "r²SCAN+rVV10", "starting_structure": "a calculated one from the Alexandria database", "slab": {"atoms": 48, "thickness_A": 21.1, "surface_cell": {"a": 6.69, "b": 8.13, "gamma": 90.0}}}, "values": {"surface_energy_J_per_m2": 0.47, "ionisation_energy_eV": 5.86, "electron_affinity_eV": 4.74, "ionisation_energy_hse06_eV": 6.17, "electron_affinity_hse06_eV": 4.48, "gap_at_face_eV": 1.12, "tensile_surface_stress_averaged_over_directions_N_per_m": 0.3, "outer_atoms_move_out_from_slab_middle_A": {"Zn": -0.59, "Se": 0.19}}, "ground_state": {"method": "r²SCAN+rVV10", "program": "dft", "energy_above_hull_meV_per_atom": 15, "magnetic_order": "none"}, "notes_on_the_results": {"notes": ["Another cut of this face gives 0.41 J/m²."]}, "run_times": {"this_property": ["The learned potential PET-OMat, first guess at the structure, which DFT may not use (16 atoms): 9 s on 4 vCPUs (AMD EPYC).", "The learned potential PET-OMat, screening and relaxations of candidate slabs, 4 runs (at most 128 atoms): from 66 s (1 face) to 4.5 min (13 faces) on 16 vCPUs, summing to 8.7 min.", "r²SCAN+rVV10 relaxation in a fixed cell, 10 runs (cell with vacuum): from 23 s (32 atoms, 6 k-points, 5 steps) to 47 s (48 atoms, 9 k-points, 4 steps) on 16 vCPUs, summing to 5.4 min.", "r²SCAN+rVV10 single point, 6 runs (32 atoms, cell with vacuum): from 41 s (9 k-points) to 48 s (4 k-points) on 4 vCPUs (AMD EPYC), summing to 4.4 min.", "r²SCAN+rVV10 single point, 10 runs (cell with vacuum): from 9 s (32 atoms, 6 k-points) to 34 s (48 atoms, 9 k-points) on 16 vCPUs (AMD EPYC), summing to 3.7 min.", "r²SCAN+rVV10 single point, 3 runs (16 atoms): from 14 s (30 k-points) to 23 s (36 k-points) on 4 vCPUs (Intel Xeon), summing to 58 s.", "r²SCAN+rVV10 single point with band energies, 5 runs (48 atoms, cell with vacuum): from 53 s (9 k-points, bands at 16 k-points) to 95 s (9 k-points, bands at 20 k-points) on 16 vCPUs (AMD EPYC), summing to 5.6 min.", "r²SCAN+rVV10 single point with band energies, 2 runs (16 atoms, bands at 1 k-point): 25 s (54 k-points) and 30 s (3×3×3 k-mesh) on 4 vCPUs (AMD EPYC).", "HSE06 single point (16 atoms, 54 k-points): 43 s on 16 vCPUs (AMD EPYC).", "HSE06 single point, 5 runs (32 atoms, 4 k-points, cell with vacuum): 32 to 71 s each on 16 vCPUs (AMD EPYC), summing to 4.3 min.", "Together these used 8.0 vCPU-hours.", "These runs were for 5 cuts of its faces together."]}}